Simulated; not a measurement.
{"formula": "LaCeAsO2", "space_group": "I4mm", "property": "refractive index and optical absorption", "method": {"name": "r²SCAN with spin–orbit coupling, by independent particles, with the shift that would give HSE06's gap without the coupling, and without excitons, local fields or phonons", "program": "dft", "known_error": "In our tests it missed 15 measured gaps of compounds of Tl, Pb or Bi by 0.4 eV on average, mostly too low, and eight refractive indices were 4% too high."}, "notes": ["Each transition is smeared by 0.1 eV, which limits how well an onset is placed."], "caution": "The crystal's structure or ground state is in some doubt; see the notes after the results.", "structure": {"cell": {"a": 3.912, "c": 12.587}, "sites": [["La", "2a", 0, 0, 0], ["Ce", "2a", 0, 0, 0.2974], ["As", "2a", 0, 0, 0.6544], ["O", "4b", 0, 0.5, 0.3907]], "relaxed_in": "r²SCAN", "starting_structure": "a calculated one from the Alexandria database"}, "values": {"refractive_index_at_long_wavelengths": 4.44, "electronic_permittivity": 19.7, "refractive_index_at_589_nm": 1.92, "refractive_index_at_589_nm_by_polarisation": {"across c": 1.91, "along c": 1.94}, "birefringence_at_long_wavelengths": 1.279, "birefringence_at_589_nm": 0.032, "abbe_number": null, "onset_of_direct_absorption_at_1_per_μm_eV": 0.4, "onset_above_band_gap_eV": 0.03, "onset_of_direct_absorption_at_10_per_μm_eV": 0.73, "direct_absorption_at_589_nm_per_μm": 38, "efficiency_of_an_ideal_solar_cell_0.5_μm_thick_by_direct_absorption_percent": 7.8}, "ground_state": {"method": "r²SCAN", "program": "dft", "energy_above_hull_meV_per_atom": 25, "magnetic_order": "none"}, "notes_on_the_results": {"notes": ["Every transition is moved up by 0.20 eV, which without the coupling would make the least direct gap 0.54 eV, as in HSE06. The coupling narrows r²SCAN's least direct gap by 0.14 eV, to 0.20 eV, which the shift makes 0.40 eV. It narrows r²SCAN's band gap by 0.17 eV, and the same change turns the 0.54 eV in HSE06 into 0.36 eV.", "Some polarisation reaches 1 per μm at 0.40 eV, and at 0.57 eV all of them do, a spread of 0.17 eV. By axis, it is first reached at 0.40 eV across c and 0.57 eV along c.", "Up to 7 eV, the mean ε₂, smoothed by 0.1 eV, has peaks of 16 at 0.9 eV, 8.3 at 4.7 eV and 8.0 at 5.7 eV.", "Light of 589 nm lies above the direct gap, so the index there is the real part of a complex one, which we haven't tested and which can change fast with the wavelength. The mean index doesn't rise from 656 nm to 486, where it is 2.38 and 2.10, so it has no Abbe number.", "Sunlight (AM1.5G) offers 67.4 mA/cm² above the band gap of 0.36 eV, of which a film 500 nm thick on a mirror, with no reflection at its front, absorbs 66.9. With only the radiative loss of a perfect absorber with that gap, a film's efficiency would be 7.8%.", "Without the coupling, by the same functional and shift, absorption would reach 1 per μm at 0.54 eV, which is at its band gap of 0.54 eV; the spread between polarisations would be 0.17 eV; at 589 nm the absorption would be 44 per μm and the index 1.63; a film's efficiency would be 16.4%.", "The coupling could be strong enough here to have inverted the bands, which this crystal's symmetry wouldn't show. If it has, this isn't an ordinary insulator's spectrum. r²SCAN misplaces the f levels of La and Ce, so the transitions from or to them are unreliable.", "The remaining notes are on the crystal's structure and ground state.", "One compound that might be among its lowest competing phases, Ce₁₆O₂₇ (from the Materials Project, space group P1, with 86 atoms in its primitive cell), went uncalculated, so the energy above the hull may be too low.", "In r²SCAN, a gap as narrow as this crystal's is often half the real one, or less."]}, "run_times": {"this_property": ["r²SCAN single point (5 atoms, 100 k-points): 8 s on 4 vCPUs (Intel Xeon).", "HSE06 single point with band energies, 10 runs (5 atoms, 147 k-points): from 39 s (bands at 3 k-points) to 2.9 min (bands at 6 k-points) on 16 vCPUs (Intel Xeon), summing to 14 min.", "HSE06 single point (5 atoms, 147 k-points): 46 s on 16 vCPUs (Intel Xeon).", "r²SCAN+SOC single point with band energies (5 atoms, 147 k-points, with a search for the band edges over many further k-points): 14 s on 16 vCPUs (Intel Xeon).", "r²SCAN+SOC ground state and band symmetries (5 atoms, 8×8×8 k-mesh): 24 s on 16 vCPUs (Intel Xeon).", "r²SCAN+SOC single point with independent-particle optics (5 atoms, 432 k-points, 54,000-point k-mesh for the optics, 88 empty bands): 24 min on 32 vCPUs (Intel Xeon).", "r²SCAN single point with independent-particle optics (5 atoms, 432 k-points, 54,000-point k-mesh for the optics, 69 bands): 3.8 min on 16 vCPUs (Intel Xeon).", "r²SCAN single point with independent-particle optics (5 atoms, 400 k-points, 200-point k-mesh for the optics, 69 bands, k·p interpolation between the k-points): 18 s on 4 vCPUs (AMD EPYC).", "Together these used 18 vCPU-hours."]}}